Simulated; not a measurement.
{"formula": "Y2Co3Ga", "space_group": "P6_3/mmc", "property": "magnetic ordering temperature, exchange couplings and magnons", "method": {"name": "r²SCAN linear response, with a classical Monte Carlo", "program": "The DFT code and UppASD 6.0.2"}, "notes": ["The spins are turned slightly, with all the electrons free to relax, and the energy is mapped on E = −Σ J e·e over pairs of unit vectors, so a positive J favours parallel spins.", "The Curie–Weiss temperature is much rougher than an ordering temperature, and can have the wrong sign where couplings compete.", "A coupling's neighbours are the number of such pairs that an atom of its first site has, on average.", "The remaining notes are on the crystal's structure and ground state.", "r²SCAN puts the magnetic metals Cr, Fe and Co too low in energy beside many of their compounds, so one that has been made can seem unstable, most of all where that element is among its competing phases.", "r²SCAN can give a metal moments that are too large, or that the real one lacks, and can choose the wrong order."], "structure": {"cell": {"a": 5.137, "c": 8.709}, "sites": [["Y", "4f", "1/3", "2/3", 0.0702], ["Co", "6h", 0.8275, 0.655, 0.25], ["Ga", "2a", 0, 0, 0]], "relaxed_in": "r²SCAN", "starting_structure": "a calculated one from the Alexandria database"}, "values": {"curie_temperature_K": 845, "mean_field_temperature_K": 1470, "curie_weiss_temperature_K": 1470, "model_keeps_the_order": true, "magnon_bandwidth_meV": 870, "spin_wave_stiffness_meV_Å2": 609, "exchange_stiffness_pJ_per_m": 9.7, "mean_spins_with_what_they_induce_μB": {"Co": 1.32}, "chief_couplings": [{"pair": "Co–Co", "distance_Å": 2.48, "neighbours": 2, "J_meV": 114.5}, {"pair": "Co–Co", "distance_Å": 2.66, "neighbours": 2, "J_meV": 50.5}, {"pair": "Co–Co", "distance_Å": 4.45, "neighbours": 4, "J_meV": 3.2}, {"pair": "Co–Co", "distance_Å": 5.14, "neighbours": 4, "J_meV": 1.9}, {"pair": "Co–Co", "distance_Å": 5.14, "neighbours": 2, "J_meV": 0.4}, {"pair": "Co–Co", "distance_Å": 5.33, "neighbours": 2, "J_meV": 9.5}, {"pair": "Co–Co", "distance_Å": 5.84, "neighbours": 8, "J_meV": 1.0}]}, "ground_state": {"method": "r²SCAN", "program": "dft", "energy_above_hull_meV_per_atom": 70, "magnetic_order": "ferromagnetic"}, "notes_on_the_results": {"notes": ["In this calculation it is a metal. The moment on Y (0.38 μB) counts as induced, and not as a spin. Induced moments are by Hirshfeld's partitioning.", "All of one atom's couplings add up to: Co +380 meV. The model fades them out between 12 and 24 Å, and each sum is of the faded ones, though the chief couplings are given whole.", "In the model this order is stable against every small turn, so no spiral, canting or other order lies lower.", "The magnons are from linear spin-wave theory without anisotropy. Their stiffness is the geometric mean of three principal values that run from 160 to 1200 meV Å². The higher magnons would be broadened by the electrons' spin flips.", "The response is on a k-mesh of 600 points, with a smearing of 0.1 eV.", "A metal's distant couplings converge slowly. In our test on 142 metals of up to 16 atoms, by the force theorem, a k-mesh 1.5 times as fine, with the couplings faded out by 36 Å, changed the mean-field temperature by a median 1%. It changed those stiffnesses and magnon speeds that we would give as values by a median 3%, and one in ten by over 14%, and it reversed the order's stability against small turns in 9 of the metals."]}, "run_times": {"this_property": ["r²SCAN single point (12 atoms, 81 k-points, spin-polarised, light settings): 10 s on 4 vCPUs (AMD EPYC).", "r²SCAN single point with exchange couplings (12 atoms, 600 k-points, spin-polarised): 4.9 min on 8 vCPUs (Intel Xeon).", "UppASD, classical Heisenberg Monte Carlo temperature scan with the model's ground state and spin waves (6 spins and 5,214 couplings per cell, supercells of some thousands of spins): 10 min on 4 vCPUs (AMD EPYC).", "Together these used 82 vCPU-minutes."]}}